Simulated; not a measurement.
{"material": "LaPd₅ on 3C-SiC(110)", "family": "contacts to silicon carbide", "design": {"semiconductor": "3C-SiC", "face": "(110)", "contact": "LaPd5"}, "name": "LaPd₅ on 3C-SiC(110)", "semiconductor": "3C-SiC", "semiconductor_face": "(110)", "contact": "LaPd5", "contact_structure": "relaxed from COD 1522597", "contact_space_group": "P6/mmm", "spin": "none, so any magnetic order is left out", "terminating_element": null, "segregated_element": null, "method": "Periodic cells of alternating semiconductor and contact, each with two interfaces and its own orientation of the contact, which takes the strain. The learned potential PET-MAD chose each cell's endings and arrangement. Our DFT code then relaxed all but the semiconductor's middle in r²SCAN (PAW, 480 eV). A barrier joins r²SCAN's Fermi level to the bulk's HSE06 band edges through the electrostatic potential in that middle, with spin–orbit coupling in the valence edge. It and the interface energy are means of the cell's two interfaces. The interface energy is against the bulk semiconductor and the strained contact, whose strain energy is the learned potential's, at the chemical potentials given, which are in the middle of any range that is left free, and against the pure element for any added atoms. That with no reservoir has each cell at the potentials that favour it least, of those that the two crystals allow. A relaxation has settled once its forces are under 0.12 eV/Å and the next step promises under 0.03 eV, or once they are under 0.35 eV/Å and two steps have gained under 0.03 eV.", "check_against_measurements": {"summary": "This method failed its comparison with measurements on such contacts. Against 8 published barriers of cleanly laid or reacted contacts on bare 6H-SiC, it was 0.39 eV off (root mean square), and 0.18 eV too high on average. Seven more, on oxygen-covered 3C-SiC, were 0.71 eV too low. Over all 15, the difference between two contacts was 0.51 eV off, which is worse than the 0.41 eV of predicting none, and had the right sign in only 12 of 23 pairs that differ by 0.2 eV or more. Most compounds, and interface energies, are unchecked. The calculated gaps are 0.11 to 0.14 eV under the measured ones in Hara's thesis (Kyoto University). So these values are this method's, and aren't known to be a real contact's.", "properties": {}}, "notes": ["with one cell, the barrier is that of the arrangement found, and another search could give a different one", "every interface is clean and at 0 K; the search lets the outer 3 to 4 Å of each crystal mix, which for a reactive metal can take up most or all of the contact, as that may be only 11 Å thick", "the search is short and can miss the lowest arrangement, and the barriers have no image lowering or band bending", "the k-mesh is shifted to leave out the zone's centre, so states at a band's very edge aren't sampled; a negative barrier means that the Fermi level lies in the band, and its size is rough", "VASP supplied the band edges' small steps from the k-mesh to the true extrema, and the spin–orbit shift"], "electron_barrier_eV": 0.51, "hole_barrier_eV": 1.71, "hse06_band_gap_eV": 2.22, "interface_energy_J_per_m2": 1.08, "interface_energy_with_no_reservoir_J_per_m2": 1.78, "values_are": "means over the cells", "cells_without_a_result": 0, "barrier_standard_error_eV": 0.27, "barrier_standard_error_is": "from the 0.27 eV by which such a contact's cells usually scatter", "chemical_potentials_against_the_elements_eV": {"Si": -0.36, "C": -0.36, "La": -1.82, "Pd": -0.36}, "cells": [{"contact_face": "(20-21)", "contact_strains_percent": [4.3, -4.5], "area_angstrom2": 53.6, "formula": "C54La5Pd30Si62", "electron_barrier_eV": 0.51, "hole_barrier_eV": 1.71, "interface_energy_J_per_m2": 1.08, "rough_electron_barriers_at_the_semiconductors_upper_and_lower_faces_from_the_field_in_its_middle_eV": [0.43, 0.6], "k_mesh": [6, 4, 1], "largest_force_eV_per_angstrom": 0.067, "relaxation_settled": true, "thickest_mixed_layer_angstrom": 1.4, "contact_atoms": 35, "contact_atoms_over_3.6_angstrom_from_the_semiconductors": 17, "structure_from_the_learned_potential": {"lattice_angstrom": [[3.079, 4.354, 0.0], [-9.236, 4.354, 0.0], [0.306, 2.132, 34.935]], "species": ["Pd", "Pd", "Pd", "Pd", "La", "Pd", "Pd", "Pd", "Pd", "Pd", "Pd", "Si", "Si", "C", "Si", "Si", "Si", "C", "C", "Si", "Si", "Si", "C", "C", "Si", "C", "Si", "C", "C", "Si", "C", "Si", "C", "C", "Si", "Si", "C", "Si", "C", "Si", "Si", "C", "Si", "C", "Si", "C", "Si", "C", "Si", "C", "Si", "C", "Si", "C", "Si", "C", "Si", "C", "Si", "C", "Si", "C", "Si", "C", "Si", "C", "Si", "C", "Si", "C", "Si", "C", "Si", "C", "Si", "C", "Si", "C", "Si", "C", "Si", "C", "Si", "C", "Si", "C", "Si", "C", "Si", "C", "Si", "C", "Si", "C", "Si", "C", "Si", "C", "Si", "C", "Si", "C", "Si", "C", "Si", "Si", "C", "Si", "Si", "C", "C", "C", "C", "Si", "C", "C", "Si", "C", "Si", "Si", "Si", "C", "Si", "Si", "Si", "Pd", "Pd", "Pd", "Si", "Pd", "Pd", "Si", "Pd", "Pd", "La", "Pd", "Pd", "Pd", "La", "Pd", "Pd", "Pd", "Pd", "Pd", "La", "Pd", "Pd", "Pd", "Pd", "Pd", "La"], "cartesian_positions_angstrom": [[0.314, 5.177, -15.549], [-3.905, 3.234, -14.909], [2.6, 3.548, -14.819], [-4.75, 5.789, -14.05], [-0.496, 2.407, -14.286], [-2.084, 5.333, -14.116], [-7.389, 5.49, -13.518], [0.41, 5.029, -12.849], [-3.267, 3.606, -12.28], [-6.095, 3.464, -12.301], [-6.025, 7.913, -12.222], [-4.56, 6.145, -11.759], [-1.557, 6.042, -11.844], [-0.03, 3.232, -11.517], [1.489, 2.196, -11.491], [-1.586, 2.214, -11.404], [-6.166, 4.35, -10.061], [-4.616, 5.421, -10.018], [-1.532, 5.408, -10.033], [-3.067, 4.334, -10.019], [-0.001, 0.032, -10.012], [0.001, 4.324, -9.991], [-7.68, 5.461, -9.972], [-1.558, 1.089, -9.916], [-4.622, 6.535, -8.497], [-6.158, 3.257, -8.519], [-4.619, 2.17, -8.514], [-6.152, 7.627, -8.481], [-3.082, 3.253, -8.476], [1.543, 2.19, -8.442], [0.001, 3.263, -8.438], [-1.535, 2.181, -8.414], [-4.62, 5.445, -6.952], [-1.542, 5.446, -6.952], [-6.156, 4.35, -6.949], [-3.082, 4.357, -6.938], [-7.691, 5.44, -6.924], [0.003, 0.003, -6.924], [-1.539, 1.087, -6.898], [0.0, 4.358, -6.914], [-4.618, 6.528, -5.394], [-6.157, 3.265, -5.403], [-1.54, 6.53, -5.397], [-3.081, 3.269, -5.394], [-7.694, 6.53, -5.382], [-6.154, 7.616, -5.391], [-1.539, 2.181, -5.374], [0.0, 3.266, -5.381], [-6.157, 4.354, -3.848], [-4.618, 5.442, -3.848], [-3.079, 4.354, -3.848], [-1.539, 5.442, -3.848], [-9.236, 4.354, -3.848], [-7.696, 5.442, -3.848], [0.0, 4.354, -3.848], [-1.539, 1.088, -3.848], [-4.618, 6.531, -2.309], [-6.157, 3.265, -2.309], [-4.618, 2.177, -2.309], [-3.079, 3.265, -2.309], [-7.696, 6.531, -2.309], [-6.157, 7.619, -2.309], [-1.539, 2.177, -2.309], [0.0, 3.265, -2.309], [-6.157, 4.354, -0.77], [-4.618, 5.442, -0.77], [-3.079, 4.354, -0.77], [-1.539, 5.442, -0.77], [-6.157, 8.708, -0.77], [-7.696, 5.442, -0.77], [0.0, 4.354, -0.77], [-1.539, 1.088, -0.77], [-4.618, 6.531, 0.77], [-6.157, 3.265, 0.77], [-4.618, 2.177, 0.77], [-3.079, 3.265, 0.77], [-7.696, 6.531, 0.77], [-6.157, 7.619, 0.77], [-1.539, 2.177, 0.77], [0.0, 3.265, 0.77], [-6.157, 4.354, 2.309], [-4.618, 5.442, 2.309], [-3.079, 4.354, 2.309], [-1.539, 5.442, 2.309], [-9.236, 4.354, 2.309], [-7.696, 5.442, 2.309], [0.0, 4.354, 2.309], [-1.539, 1.088, 2.309], [-4.618, 6.531, 3.848], [-6.157, 3.265, 3.848], [-4.618, 2.177, 3.848], [-3.079, 3.265, 3.848], [-7.696, 6.531, 3.848], [-6.157, 7.619, 3.848], [-1.539, 2.177, 3.848], [0.0, 3.265, 3.848], [-6.156, 4.356, 5.378], [-4.616, 5.442, 5.399], [-3.079, 4.351, 5.393], [-1.539, 5.44, 5.396], [-9.234, 4.352, 5.387], [-7.699, 5.444, 5.384], [-0.004, 4.356, 5.391], [-1.539, 1.086, 5.382], [-1.544, 2.179, 6.906], [1.526, 2.193, 6.909], [-6.147, 3.239, 6.912], [-4.61, 2.165, 6.939], [-4.61, 6.526, 6.944], [-6.155, 7.602, 6.939], [-3.078, 3.263, 6.948], [-0.014, 3.276, 6.95], [-7.694, 5.414, 8.372], [-6.134, 4.371, 8.382], [-1.535, 1.055, 8.408], [-4.6, 5.43, 8.463], [-9.23, 4.338, 8.465], [-1.573, 5.461, 8.506], [-3.076, 4.343, 8.506], [-0.026, 4.348, 8.528], [-1.553, 2.117, 9.906], [-3.076, 3.191, 10.003], [-4.686, 2.22, 10.055], [-7.484, 6.067, 10.115], [-4.885, 5.996, 10.265], [-6.431, 3.875, 10.643], [-6.152, 7.926, 10.715], [0.192, 3.373, 10.728], [-2.683, 3.47, 11.875], [-3.201, 5.896, 11.916], [-1.452, 1.248, 12.035], [-0.804, 5.151, 12.028], [-7.944, 5.6, 12.374], [-5.98, 7.6, 13.506], [-5.545, 4.653, 13.593], [0.479, 3.618, 13.543], [-3.506, 2.222, 13.803], [-2.197, 4.505, 14.017], [-0.526, 1.332, 15.18], [-2.296, 6.674, 15.732], [-0.368, 4.751, 15.929], [-4.857, 6.967, 15.948], [-6.416, 4.834, 16.201], [1.746, 2.992, 15.981], [-3.418, 4.022, 16.965], [-8.54, 4.48, 17.858], [-6.345, 3.089, 18.324], [-1.834, 0.683, 18.016], [-0.226, 2.835, 17.865], [-1.397, 5.587, 18.327], [-6.333, 6.168, 18.915]]}, "structure_relaxed_in_r2scan": {"lattice_angstrom": [[3.079, 4.354, 0.0], [-9.236, 4.354, 0.0], [0.347, 2.098, 34.923]], "species": ["Pd", "Pd", "Pd", "Pd", "La", "Pd", "Pd", "Pd", "Pd", "Pd", "Pd", "Si", "Si", "C", "Si", "Si", "Si", "C", "C", "Si", "Si", "Si", "C", "C", "Si", "C", "Si", "C", "C", "Si", "C", "Si", "C", "C", "Si", "Si", "C", "Si", "C", "Si", "Si", "C", "Si", "C", "Si", "C", "Si", "C", "Si", "C", "Si", "C", "Si", "C", "Si", "C", "Si", "C", "Si", "C", "Si", "C", "Si", "C", "Si", "C", "Si", "C", "Si", "C", "Si", "C", "Si", "C", "Si", "C", "Si", "C", "Si", "C", "Si", "C", "Si", "C", "Si", "C", "Si", "C", "Si", "C", "Si", "C", "Si", "C", "Si", "C", "Si", "C", "Si", "C", "Si", "C", "Si", "C", "Si", "Si", "C", "Si", "Si", "C", "C", "C", "C", "Si", "C", "C", "Si", "C", "Si", "Si", "Si", "C", "Si", "Si", "Si", "Pd", "Pd", "Pd", "Si", "Pd", "Pd", "Si", "Pd", "Pd", "La", "Pd", "Pd", "Pd", "La", "Pd", "Pd", "Pd", "Pd", "Pd", "La", "Pd", "Pd", "Pd", "Pd", "Pd", "La"], "cartesian_positions_angstrom": [[0.295, 5.258, -15.53], [-3.934, 3.301, -14.888], [2.56, 3.579, -14.796], [-4.784, 5.803, -14.028], [-0.491, 2.464, -14.288], [-2.121, 5.38, -14.139], [-7.411, 5.465, -13.504], [0.374, 5.035, -12.846], [-3.242, 3.63, -12.283], [-6.066, 3.449, -12.316], [-6.022, 7.864, -12.23], [-4.525, 6.153, -11.729], [-1.525, 6.057, -11.825], [-0.022, 3.23, -11.508], [1.487, 2.201, -11.465], [-1.578, 2.202, -11.418], [-6.158, 4.339, -10.065], [-4.611, 5.416, -10.005], [-1.526, 5.412, -10.027], [-3.056, 4.331, -10.02], [-0.011, 0.011, -10.025], [0.004, 4.324, -9.995], [-7.683, 5.436, -9.974], [-1.558, 1.088, -9.92], [-4.622, 6.537, -8.49], [-6.154, 3.254, -8.514], [-4.613, 2.171, -8.509], [-6.156, 7.623, -8.474], [-3.077, 3.254, -8.469], [1.545, 2.18, -8.443], [0.003, 3.256, -8.436], [-1.535, 2.175, -8.415], [-4.619, 5.443, -6.946], [-1.54, 5.443, -6.947], [-6.154, 4.35, -6.953], [-3.08, 4.357, -6.94], [-7.691, 5.436, -6.92], [0.003, 0.0, -6.927], [-1.538, 1.083, -6.894], [0.001, 4.354, -6.917], [-4.618, 6.528, -5.397], [-6.156, 3.264, -5.401], [-1.539, 6.53, -5.4], [-3.079, 3.268, -5.392], [-7.695, 6.53, -5.385], [-6.155, 7.616, -5.387], [-1.539, 2.179, -5.377], [-0.0, 3.264, -5.379], [-6.157, 4.354, -3.848], [-4.618, 5.442, -3.848], [-3.079, 4.354, -3.848], [-1.539, 5.442, -3.848], [-9.236, 4.354, -3.848], [-7.696, 5.442, -3.848], [0.0, 4.354, -3.848], [-1.539, 1.088, -3.848], [-4.618, 6.531, -2.309], [-6.157, 3.265, -2.309], [-4.618, 2.177, -2.309], [-3.079, 3.265, -2.309], [-7.696, 6.531, -2.309], [-6.157, 7.619, -2.309], [-1.539, 2.177, -2.309], [0.0, 3.265, -2.309], [-6.157, 4.354, -0.77], [-4.618, 5.442, -0.77], [-3.079, 4.354, -0.77], [-1.539, 5.442, -0.77], [-6.157, 8.708, -0.77], [-7.696, 5.442, -0.77], [0.0, 4.354, -0.77], [-1.539, 1.088, -0.77], [-4.618, 6.531, 0.77], [-6.157, 3.265, 0.77], [-4.618, 2.177, 0.77], [-3.079, 3.265, 0.77], [-7.696, 6.531, 0.77], [-6.157, 7.619, 0.77], [-1.539, 2.177, 0.77], [0.0, 3.265, 0.77], [-6.157, 4.354, 2.309], [-4.618, 5.442, 2.309], [-3.079, 4.354, 2.309], [-1.539, 5.442, 2.309], [-9.236, 4.354, 2.309], [-7.696, 5.442, 2.309], [0.0, 4.354, 2.309], [-1.539, 1.088, 2.309], [-4.618, 6.531, 3.848], [-6.157, 3.265, 3.848], [-4.618, 2.177, 3.848], [-3.079, 3.265, 3.848], [-7.696, 6.531, 3.848], [-6.157, 7.619, 3.848], [-1.539, 2.177, 3.848], [0.0, 3.265, 3.848], [-6.154, 4.359, 5.379], [-4.614, 5.44, 5.391], [-3.077, 4.349, 5.398], [-1.535, 5.437, 5.391], [-9.232, 4.352, 5.392], [-7.698, 5.444, 5.381], [-0.001, 4.353, 5.397], [-1.537, 1.082, 5.378], [-1.541, 2.174, 6.902], [1.532, 2.192, 6.908], [-6.144, 3.243, 6.899], [-4.609, 2.164, 6.937], [-4.604, 6.528, 6.934], [-6.149, 7.6, 6.935], [-3.075, 3.261, 6.946], [-0.011, 3.269, 6.949], [-7.685, 5.408, 8.381], [-6.118, 4.364, 8.378], [-1.531, 1.042, 8.396], [-4.598, 5.433, 8.451], [-9.221, 4.328, 8.473], [-1.57, 5.462, 8.501], [-3.073, 4.351, 8.508], [-0.027, 4.339, 8.54], [-1.57, 2.093, 9.899], [-3.072, 3.193, 10.001], [-4.696, 2.26, 10.026], [-7.512, 6.125, 10.098], [-4.912, 6.0, 10.243], [-6.432, 3.901, 10.648], [-6.146, 7.931, 10.729], [0.124, 3.367, 10.771], [-2.547, 3.444, 11.852], [-3.195, 5.893, 11.852], [-1.463, 1.181, 12.029], [-0.828, 5.202, 12.025], [-7.935, 5.594, 12.364], [-6.061, 7.631, 13.522], [-5.543, 4.613, 13.597], [0.445, 3.65, 13.595], [-3.43, 2.232, 13.812], [-2.228, 4.582, 14.008], [-0.535, 1.366, 15.198], [-2.267, 6.746, 15.71], [-0.44, 4.748, 15.958], [-4.851, 6.94, 15.934], [-6.49, 4.865, 16.192], [1.766, 3.058, 16.023], [-3.416, 4.047, 16.978], [-8.609, 4.409, 17.869], [-6.342, 3.118, 18.301], [-1.853, 0.775, 17.976], [-0.182, 2.864, 17.896], [-1.41, 5.628, 18.34], [-6.368, 6.118, 18.927]]}}], "notes_on_the_results": {"notes": ["the search could add or remove atoms at the chemical potentials given, as if from a reservoir, and the interface energy includes what that gained; had the two crystals been their only source, with pure elements left over, the same cells would give 1.78 J/m², or less if those elements reacted in turn"]}, "run_times": ["structure search with the learned potential PET-MAD (151 atoms): 586 s on 16 vCPUs (AMD EPYC).", "r²SCAN relaxation in our DFT code (151 atoms): 273 s on 16 vCPUs (Intel Xeon).", "r²SCAN single point in our DFT code (151 atoms): 1,049 s on 16 vCPUs (Intel Xeon)."]}